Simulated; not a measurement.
{"formula": "Ru2CuZn9", "space_group": "P4/mmm", "property": "Mössbauer parameters", "of": {"nucleus": "99Ru"}, "method": {"name": "r²SCAN", "program": "dft", "known_error": "In our tests its isomer shifts missed 11 measured ones by 0.06 mm/s on average, of a range of 1.9."}, "notes": ["The parameters are for atoms at rest. Velocities are for the γ ray of 89.4 keV. The coupling is eQVzz, for the excited level's tabulated quadrupole moment Q of +231 mb (Stone, IAEA, INDC(NDS)-0833, 2021).", "The hyperfine field rests on the calculated magnetic order, leaves out its orbital and dipolar parts, which can be as large, and isn't given as a value. In our tests on two oxides, with parallel spins, it was 0.9 and 2.9 times the measured one.", "The isomer shift is against Ru metal, from the density at the nucleus by a straight line that is fitted to the measured shifts of 11 sites. Four of those are complex ions, which we calculated in salts of our own choice. We haven't compared this nucleus's calculated couplings with measured ones.", "The gradients are those of the magnetic state, whose order, uneven filling of the orbitals or slight distortion can give a site a gradient or an asymmetry that the structure's symmetry forbids."], "caution": "The crystal's structure or ground state is in some doubt; see the notes after the results.", "values": {"sites": {"Ru": {"isomer_shift_mm_per_s": -0.68, "quadrupole_coupling_mm_per_s": -0.31, "Vzz_1e21_V_per_m2": -3.96, "asymmetry": 0, "Vzz_axis": "along c", "contact_hyperfine_field_T": null}}}, "structure": {"cell": {"a": 3.722, "c": 11.576}, "sites": [["Ru", "2g", 0, 0, 0.3381], ["Cu", "1a", 0, 0, 0], ["Zn", "1c", 0.5, 0.5, 0], ["Zn", "2e", 0, 0.5, 0.5], ["Zn", "2h", 0.5, 0.5, 0.3289], ["Zn", "4i", 0, 0.5, 0.1648]], "relaxed_in": "r²SCAN", "starting_structure": "a calculated one from the Alexandria database"}, "ground_state": {"method": "r²SCAN", "program": "dft", "energy_above_hull_meV_per_atom": 34, "magnetic_order": "antiferromagnetic", "kind_of_order_is_decided_in_this_method": false}, "notes_on_the_results": {"notes": ["At Ru the calculation gives a contact hyperfine field of size 4.3 T.", "By Löwdin's projections, Ru's d orbitals hold 8.07 electrons, and dxy + dx²−y² − (dxz + dyz)/2 − dz² is −0.11, with z along the axis of Vzz. These counts move charge from anions to cations, so they compare only between sites with like neighbours, and to about 0.03 electron. A positive imbalance makes Vzz more positive, but uneven p orbitals, which aren't counted, often outweigh it.", "The remaining notes are on the crystal's structure and ground state.", "The magnetic order is undecided, since the lowest states are too close to rank with confidence. DFT often gives a metal weak moments that the real one lacks, so this one's may not be real.", "The ground state leaves out spin–orbit coupling, which is strong on Ru, and can change or remove the moments, and with them the order and any gap."]}, "run_times": {"this_property": ["r²SCAN single point with electric field gradients, 2 runs (24 atoms, spin-polarised): 48 s (507 k-points) and 77 s (576 k-points) on 16 vCPUs (AMD EPYC).", "r²SCAN single point (24 atoms, 392 k-points, spin-polarised): 76 s on 16 vCPUs (AMD EPYC).", "Together these used 54 vCPU-minutes."]}}